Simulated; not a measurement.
{"material": "perovskite SrTiO₃, as a (110) film at 0% biaxial strain", "wanted": "its permittivity, soft modes and gap, as a capacitor's dielectric", "series": ["perovskite SrTiO₃, as a (hkl) film at 0% biaxial strain: the film's plane changes", "perovskite SrTiO₃, as a (110) film under biaxial strain: the strain changes", "perovskite ATiO₃, as a (110) film at 0% biaxial strain: A changes", "perovskite SrMO₃, as a (110) film at 0% biaxial strain: M changes"], "method": "Plane-wave PAW DFT in VASP 6.6.1 (a patched build, r10), at 0 K and without spin, in a neutral periodic cell, Sr₄Ti₄O₁₂. It has a cutoff of 600 eV, mostly the GW potentials, a correction for Pulay stress, and 16 k-points, moved a quarter of a step off Γ. The learned potential PET-MAD searched for distortions from 34 shaken starts, in 2 orientations, and PBEsol relaxed its lowest 3 minima and went on from the lowest. Each functional relaxed the atoms and the lattice itself, and went on downhill wherever a vibration at Γ was unstable, alone or with a strain, whose stiffness was taken from the learned potential. So only distortions with this cell's period were tried. The film is a bulk cell with no surfaces, which can stretch and shear out of its plane. Its strain is counted from the stress-free cell's lattice in the same functional, made cubic at its own volume, and is positive in tension. Force constants are by central differences: along all 57 directions in PBEsol, and along the soft and polar ones (12 in r²SCAN+rVV10 and 17 in the LDA) in the others, with PBEsol's between the rest. Optical permittivities and Born charges are by perturbation theory, which VASP doesn't have for meta-GGAs. So each permittivity that is labelled r²SCAN+rVV10 has that functional's structure and forces, but PBEsol's optical part and Born charges on that structure. For fields of 1 MV/cm, the atoms are relaxed at fixed strain under the field's forces on their zero-field Born charges, with the symmetry that the field leaves. Gaps are on a finer mesh through Γ. A hybrid's is for the r²SCAN+rVV10 structure, as PBEsol's gap there plus the hybrid's change from it on a coarse mesh. The dielectric-dependent hybrid is PBE0 with its share of exact exchange set to 1 over PBEsol's mean optical permittivity there.", "definitions": "Permittivities are relative and at fixed strain, for one domain with classical ions at 0 K, and have no part from moving walls, hopping defects or carriers. a, b and c are the conventional axes of the ideal perovskite structure, as this cell deforms them. Where it shears them, values along a, b and c are along the three perpendicular directions that lie nearest to them. A mean is a third of the trace. A numerical range is for every force constant being 0.1 eV/Å² stiffer or softer, and a permittivity is given as over a value where a direction that carries a dipole is too flat to resolve. The permittivity between two fields is the change in electric displacement over the change in field, each applied to the relaxed cell. An axis's soft mode is the lowest transverse vibration that gives at least a tenth of the ions' permittivity along it, or else the one that gives most. Where several give about a tenth, a slight change in the forces can change which that is. Even with no strain, a film's plane can split equal vibrations, and so their share. Vibrations within 5 per cm of each other count as one. A negative frequency is an imaginary one. A polar distortion is one that allows a polarisation which the ions on their ideal sites wouldn't, and may be only a dopant's off-centring. Shifts are from the nearest ideal sites, less the anions' mean shift. Their polarisation has no part from the electrons, and includes that of the atoms that move around a dopant or vacancy, which isn't ferroelectricity. Space groups hold within 0.012 Å, and coordinations are Hoppe's effective ones. A cell's framework is the bonds of the cations on Ti's sites, up to 1.3 times each one's mean length. The cell counts as its phase while it keeps most of the ideal framework's bonds, gains few others, and keeps roughly its shape, so it may be tilted, distorted, or rebuilt around a dopant.", "known_errors": ["Against measurements, where the first method is judged by marks that were set beforehand. In these checks alone, a cell with any polar distortion counts as having a 1/ε of 0, since none of the measured crystals is ferroelectric.", "1/ε of titanates and KTaO₃ at room temperature, in r²SCAN+rVV10, PBEsol and the LDA: 5 values are off by a mean 46%, 61% and 32%, or with signs −43%, −61% and −12% (mark 20%). That misses. Scored again afterwards, with each polar cell's own permittivity: 5 values are off by a mean 36%, 42% and 32%, or with signs −33%, −41% and −12%.", "1/ε of rutile, titanates and BaZrO₃ under 50 K, in r²SCAN+rVV10, PBEsol and the LDA: 6 values are off by a mean 32%, 49% and 31%, or with signs −27%, −49% and −2.7% (mark 20%). That misses.", "1/ε between undoped oxides or their axes, in r²SCAN+rVV10, PBEsol and the LDA: 20 changes are off by 23%, 24% and 26% of their mean size (mark 50%); the sign is right in 20, 20 and 20 of 20 (mark 80%). That passes. Scored again afterwards, with each polar cell's own permittivity: 20 changes are off by 24%, 26% and 26% of their mean size; the sign is right in 20, 19 and 20 of 20.", "Whether a crystal, alloy or strained film is ferroelectric when cold, in r²SCAN+rVV10, PBEsol and the LDA: it's right in 17, 15 and 17 of 19 (mark 80%). That passes.", "Anatase's soft mode under strain, with no measurement on strained rutile, in r²SCAN+rVV10, PBEsol and the LDA: 3 changes are off by 113%, 121% and 62% of their mean size (mark 50%); the sign is right in 3, 3 and 3 of 3 (mark 100%). That misses.", "SrTiO₃'s permittivity between ±1 MV/cm at room temperature, from a fit that is probably extrapolated, and which of two directions in rutile a field lowers more, in r²SCAN+rVV10, PBEsol and the LDA: 1 value is off by 39%, 54% and 17%, or with signs 39%, 54% and 17% (mark 30%); the sign is right in 1, 1 and 1 of 1 (mark 100%). That misses.", "Undoped oxides' soft modes at room temperature, in r²SCAN+rVV10, PBEsol and the LDA: 11 values are off by a mean 17%, 27% and 15%, or with signs −14%, −27% and −9% (mark 15%). That misses.", "Lattice constants from rutile to RuO₂, IrO₂ and SnO₂, in r²SCAN+rVV10, PBEsol and the LDA: 6 changes are off by 10%, 17% and 16% of their mean size (mark 20%); the sign is right in 6, 6 and 6 of 6 (mark 100%). That passes.", "Undoped oxides' lattice constants at room temperature, in r²SCAN+rVV10, PBEsol and the LDA: 12 values are off by a mean 0.2%, 0.3% and 1.2%, or with signs −0.2%, −0.3% and −1.2% (mark 0.5%). That passes.", "Undoped oxides' optical permittivity, which for the first method is PBEsol's on its structure, in r²SCAN+rVV10, PBEsol and the LDA: 7 values are off by a mean 15%, 16% and 15%, or with signs 15%, 16% and 15% (mark 10%). That misses.", "Undoped oxides' gaps, mostly optical ones, in HSE06, the dielectric-dependent hybrid, r²SCAN+rVV10, PBEsol and the LDA: 18 values are off by a mean 8%, 6%, 29%, 42% and 40%, or with signs −2.6%, 3.0%, −29%, −42% and −40% (mark 10%); 11 changes are off by 38%, 20%, 38%, 48% and 43% of their mean size (mark 50%); the sign is right in 10, 11, 10, 9 and 10 of 11 (mark 80%). That passes.", "Undoped SrTiO₃ is slightly ferroelectric here in r²SCAN+rVV10 and PBEsol, but not in the LDA, so a change that undoes this can raise its permittivity. The real crystal isn't polar even when cold, because of its ions' quantum motion, which is left out here.", "A ferroelectric cell's permittivity is that of one frozen domain. So a dopant or strain that makes it more polar can lower it here, and yet raise it at room temperature, by bringing the Curie point nearer. No such permittivity has a check against measurements.", "A finer k-mesh moved a soft mode's force constant by up to 0.1 eV/Å² in rutile, anatase and SrTiO₃, which is about 3% of a permittivity of 100, and 30% of one of 1,000. Equivalent axes can differ by as much. Four cases were repeated whole on finer meshes, which moved their gaps by under 1%.", "In the first 63 repeats in Quantum ESPRESSO, with other potentials, PBEsol's 1/ε differed by a median 3%. Soft crystals differed more: KTaO₃'s permittivity was about 330 here and 2,500 there, and BaO's 109 and 75.", "The learned potential slightly favours polar forms. Of the first 135 cells that were searched again from another seed, two ended lower, by 1 and 4 meV per formula unit. "], "doubts": ["Some of these results are doubtful; see the notes after them."], "principal_static_permittivities": {"r²SCAN+rVV10": [325, "over 420", "over 510"], "PBEsol": [157, 313, 430]}, "optical_permittivity_along_a_b_c": {"PBEsol on the r²SCAN+rVV10 structure": [6.24, 6.24, 6.27], "PBEsol": [6.15, 6.15, 6.19]}, "soft_mode_along_a_b_c_per_cm": {"r²SCAN+rVV10": [18, 18, 15], "PBEsol": [27, 27, 23]}, "its_share_of_the_ions'_permittivity": {"r²SCAN+rVV10": [0.36, 0.36, 0.44], "PBEsol": [0.3, 0.3, 0.42]}, "the_cell's_lowest_and_highest_optical_vibration_per_cm": {"PBEsol": [23, 822]}, "gap_eV": {"r²SCAN+rVV10": 2.39, "PBEsol": 2.11, "HSE06": 3.51, "dielectric-dependent hybrid": 3.43}, "dielectric-dependent_hybrid's_share_of_exact_exchange": 0.16, "space_group": {"r²SCAN+rVV10": "R3c, with a polar distortion", "PBEsol": "R3c, with a polar distortion", "LDA": "Cm, with a polar distortion"}, "a_b_c_A": {"r²SCAN+rVV10": [3.897, 3.897, 3.897], "PBEsol": [3.892, 3.892, 3.893]}, "angles_deg": {"r²SCAN+rVV10": [90.0, 90.0, 90.0], "PBEsol": [90.1, 90.1, 90.0]}, "volume_per_formula_unit_A3": {"r²SCAN+rVV10": 59.18, "PBEsol": 58.96}, "polarisation_of_the_ions'_shifts_by_formal_charges_uC_per_cm2": {"r²SCAN+rVV10": 8.7, "PBEsol": 13.5}, "as_a_film": {"normal_along_a_b_c": [0.71, 0.71, 0.0], "energy_over_the_stress-free_cell_meV_per_formula_unit": {"r²SCAN+rVV10": 0.0, "PBEsol": 0.0}}, "what_explains_them_in_r²SCAN+rVV10": {"by_element": {"Sr": {"shortest_bond_A": 2.647, "coordination": 11.7, "largest_shift_A": 0.04}, "Ti": {"shortest_bond_A": 1.917, "coordination": 5.9, "largest_shift_A": 0.06}, "O": {"largest_shift_A": 0.11}}, "framework's_bonds": {"ideal": 24, "lost": 0, "new": 0}, "valence_edge": {"elements'_shares": {"O": 0.98}}, "conduction_edge": {"elements'_shares": {"Ti": 0.93}}}, "r²SCAN+rVV10_structure": {"cell_A": [[3.897, 0.0, -3.9], [3.897, 0.0, 3.895], [0.002, -7.795, 0.005]], "fractional_positions": {"Sr": "0.9999 0.9965 0.5019; 0.0000 0.9964 0.0019; 0.5000 0.4964 0.5019; 0.4999 0.4965 0.0019", "Ti": "0.9999 0.4946 0.7529; 0.9999 0.4945 0.2529; 0.4999 0.9945 0.7529; 0.4999 0.9946 0.2529", "O": "0.9809 0.5024 0.4984; 0.0193 0.5036 0.9984; 0.2402 0.2432 0.7391; 0.5193 0.0036 0.4984; 0.2598 0.2628 0.2577; 0.4809 0.0024 0.9984; 0.2599 0.7432 0.7385; 0.2402 0.7628 0.2583; 0.7402 0.2628 0.7583; 0.7598 0.7628 0.7577; 0.7599 0.2432 0.2385; 0.7402 0.7432 0.2391"}}, "notes_on_the_results": {"doubts": ["In r²SCAN+rVV10, PBEsol and the LDA a vibration that carries a dipole is so soft that the static permittivity normal to the film is uncertain by more than 20%.", "The functionals differ more than twofold on the static permittivity normal to the film.", "The functionals differ more than twofold on the polarisation of its ions' shifts, so their static permittivities are for different states.", "In r²SCAN+rVV10 and PBEsol a field of 1 MV/cm seems to switch the cell to another polarisation or form, which may even lie slightly lower, so the permittivity between the fields includes that jump, and may not be reversible.", "In r²SCAN+rVV10, PBEsol and the LDA the cell is polar, so its permittivity may be a frozen ferroelectric's, and far from that at room temperature.", "In r²SCAN+rVV10, PBEsol and the LDA a vibration is so flat that the space group, and the directions of any tilts or polarisation, aren't settled."]}, "run_times": ["a search with the learned potential PET-MAD, 2 runs (20 atoms): 106 to 157 s each on 16 vCPUs (AMD EPYC).", "PBEsol relaxation in VASP, 6 runs (20 atoms): 125 to 493 s each on 16 vCPUs (AMD EPYC).", "PBEsol forces on displaced atoms in VASP, 6 runs (20 atoms): 606 to 1,289 s each on 16 vCPUs (AMD EPYC, Intel Xeon).", "r²SCAN+rVV10 relaxation in VASP, 3 runs (20 atoms): 293 to 1,237 s each on 16 vCPUs (AMD EPYC, Intel Xeon).", "PBEsol permittivity and Born charges by perturbation theory in VASP, 3 runs (20 atoms): 532 to 1,308 s each on 16 vCPUs (AMD EPYC).", "r²SCAN+rVV10 forces on displaced atoms in VASP, 7 runs (20 atoms): 527 to 920 s each on 16 vCPUs (AMD EPYC, Intel Xeon).", "r²SCAN+rVV10 relaxation under constant forces in VASP, 6 runs (20 atoms): 481 to 1,321 s each on 16 vCPUs (AMD EPYC, Intel Xeon).", "r²SCAN+rVV10 levels on a fine mesh in VASP (20 atoms): 522 s on 16 vCPUs (AMD EPYC).", "PBEsol relaxation under constant forces in VASP, 2 runs (20 atoms): 576 to 852 s each on 16 vCPUs (AMD EPYC).", "PBEsol levels on a fine mesh in VASP, 3 runs (20 atoms): 119 to 237 s each on 16 vCPUs (AMD EPYC, Intel Xeon).", "LDA relaxation in VASP, 2 runs (20 atoms): 856 to 1,190 s each on 16 vCPUs (AMD EPYC).", "LDA forces on displaced atoms in VASP, 4 runs (20 atoms): 135 to 758 s each on 16 vCPUs (AMD EPYC).", "LDA permittivity and Born charges by perturbation theory in VASP (20 atoms): 1,273 s on 16 vCPUs (AMD EPYC).", "LDA relaxation under constant forces in VASP, 2 runs (20 atoms): 745 to 756 s each on 16 vCPUs (AMD EPYC).", "LDA levels on a fine mesh in VASP (20 atoms): 223 s on 16 vCPUs (AMD EPYC).", "HSE06 single point in VASP, 2 runs (20 atoms): 371 to 401 s each on 32 vCPUs (AMD EPYC).", "dielectric-dependent hybrid single point in VASP (20 atoms): 323 s on 32 vCPUs (AMD EPYC)."]}